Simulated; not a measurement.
{"material": "amorphous In₄₆Sn₂₉Ga₂₅ oxide", "family": "amorphous oxide semiconductors", "design": {"base": "In", "second": "Sn", "second_percent": 29, "third": "Ga", "third_percent": 25, "fourth": null, "fourth_percent": 0}, "nominal_atomic_percent": {"Ga": 9.45, "In": 17.39, "O": 62.19, "Sn": 10.96}, "method": "One cell of this glass, which learned potentials quenched from the melt and DFT then relaxed. One cell's values scatter about the glass's. Springs kept the hot anions from pairing. So fast a quench leaves more disorder than a real glass has, and the composition may really crystallise or unmix. VASP then calculated the cells in r²SCAN+rVV10 at one k-point, without spin. A cell counts as relaxed if no force is over 0.15 eV/Å. A learned potential proposes how the ions follow a strain or a field, and directions in which it slides are pinned. That can leave one cell's modulus a fifth too high. The moduli are Voigt's averages, an upper bound. Neighbours are counted within 1.32 times the cation's usual distance to its three nearest anions, and their means are over the cations. The mean bond length averages each kind of bond's median. The formation energy is from the elements' crystals and molecules, whose runs had their own cutoff and k-meshes, with no correction. The electrons' responses are plain r²SCAN's. The spectrum is of independent electrons on a finer mesh, with the empty bands raised by HSE06's shift. Tauc's line is fitted where α is 30,000 to 200,000 per cm, and no gap is given where it ends well below the cells' lowest transitions. The index is at 633 nm, from ε∞ in a finite field, with that spectrum's dispersion.", "check_against_measurements": {"summary": "Against measurements on dense films and bulk glasses of oxides and oxynitrides, this method's mean error, and its root-mean-square error in a change, were: density 1% low and 5% (45 cases); Young's modulus 18% low and 21% (29 cases); index 1% high and 3% (34 cases); dielectric constant κ 3% low and 37% (76 cases); Tauc gap 13% low and 23% (31 cases, and 1 with no value). Over amorphous materials of all sorts, they were 1% high and 2% for 50 bond lengths, and 1% high and 13% for 53 coordination numbers. No formation energy or thermal conductivity was compared.", "properties": {"density": {"bar": "met", "least_change_taken_as_resolved": "12%"}, "Young's modulus": {"bar": "missed, with an error in a change of 21% (23% among films), against a bar of 11% and 64% for predicting no change", "least_change_taken_as_resolved": "26%"}, "refractive index": {"bar": "missed, with an error in a change of 4.1% among films, against a bar of 3.5% and 19% for predicting no change", "least_change_taken_as_resolved": "7%"}, "dielectric constant κ": {"bar": "missed, with an error in a change of 37% (45% among films), against a bar of 15% and 90% for predicting no change", "least_change_taken_as_resolved": "57%"}, "mean bond length": {"bar": "missed, with an error in a change of 2.7% among films, against a bar of 2% and 22% for predicting no change", "least_change_taken_as_resolved": "4%"}, "mean coordination number": {"bar": "missed, with an error in a change of 13% (15% among films), against a bar of 10% and 69% for predicting no change", "least_change_taken_as_resolved": "17%"}}}, "atoms_in_the_cell": {"Ga": 9, "In": 17, "O": 61, "Sn": 11}, "density_g_per_cm3": 6.417, "youngs_modulus_gpa": 130.087, "mean_coordination": 5.459, "mean_bond_length_angstrom": 2.077, "formation_energy_ev_per_atom": -1.834, "bulk_modulus_gpa": 109.699, "shear_modulus_gpa": 49.943, "failures": [], "structure_from_the_learned_potential": {"cubic_cell_side_angstrom": 10.801, "positions_angstrom": {"Ga": [[2.904, 5.824, 0.971], [6.031, 9.135, 8.386], [7.46, 3.88, 4.261], [4.354, 9.709, 3.294], [2.22, 1.275, 2.588], [8.986, 1.754, 6.877], [10.409, 6.385, 7.706], [2.151, 2.557, 0.067], [4.871, 2.068, 4.237]], "In": [[1.628, 1.439, 5.434], [4.865, 4.519, 6.307], [10.072, 2.414, 2.105], [9.757, 0.049, 4.13], [7.375, 6.468, 6.692], [5.17, 6.616, 3.563], [1.216, 0.924, 8.481], [4.299, 0.963, 7.182], [8.302, 6.276, 10.069], [6.584, 3.146, 9.178], [8.963, 10.709, 10.098], [10.317, 5.66, 2.217], [7.022, 0.487, 2.128], [5.221, 3.566, 1.333], [9.298, 9.331, 7.546], [1.677, 4.658, 8.706], [9.96, 7.729, 4.848]], "O": [[5.679, 10.194, 6.882], [2.58, 10.289, 3.062], [2.408, 4.394, 10.719], [9.362, 7.05, 0.814], [2.866, 7.454, 6.503], [7.915, 9.817, 0.877], [1.083, 1.664, 1.229], [8.073, 8.381, 5.924], [3.61, 5.068, 7.922], [3.795, 5.377, 4.745], [3.753, 8.021, 2.37], [8.399, 0.246, 5.881], [8.408, 2.477, 8.485], [9.257, 1.678, 0.235], [10.233, 9.125, 9.594], [4.355, 5.335, 2.01], [3.132, 10.632, 5.761], [6.24, 1.756, 0.613], [5.587, 0.368, 3.935], [4.933, 9.555, 9.854], [8.255, 3.28, 5.811], [1.372, 7.855, 4.359], [10.011, 0.502, 8.105], [3.707, 6.991, 10.478], [5.677, 7.446, 7.686], [7.886, 9.686, 3.549], [1.122, 6.757, 8.92], [5.298, 8.59, 4.467], [2.821, 1.081, 9.882], [9.372, 5.906, 6.035], [0.79, 2.772, 9.423], [9.16, 4.101, 3.474], [3.689, 2.027, 1.303], [1.954, 9.722, 8.224], [6.34, 7.097, 10.209], [6.064, 3.144, 3.271], [2.481, 2.042, 7.239], [6.342, 4.89, 7.814], [10.448, 4.078, 0.933], [10.398, 9.124, 2.843], [10.66, 2.463, 6.232], [6.493, 5.437, 4.933], [8.937, 6.832, 3.378], [1.924, 9.285, 0.548], [5.35, 1.471, 8.899], [0.505, 1.492, 3.653], [5.147, 4.285, 10.191], [10.155, 4.949, 8.897], [7.664, 9.855, 8.719], [5.096, 10.158, 1.53], [0.683, 5.128, 4.106], [0.938, 5.117, 6.709], [8.721, 7.133, 8.253], [3.077, 2.189, 3.978], [7.903, 4.289, 10.47], [5.18, 2.508, 5.983], [8.561, 1.431, 3.09], [1.392, 6.639, 1.695], [6.456, 7.541, 2.061], [0.416, 10.38, 5.629], [0.023, 8.052, 6.738]], "Sn": [[6.76, 9.825, 5.248], [1.292, 8.515, 9.699], [4.634, 0.674, 10.656], [2.053, 6.097, 5.302], [8.406, 8.297, 2.087], [1.602, 8.57, 2.386], [1.889, 9.121, 6.24], [10.144, 4.175, 5.356], [5.116, 8.217, 0.665], [4.989, 6.014, 9.082], [9.644, 3.338, 9.949]]}}, "structure_relaxed_by_dft": {"cubic_cell_side_angstrom": 10.795, "positions_angstrom": {"Ga": [[2.899, 5.826, 0.968], [6.027, 9.128, 8.382], [7.458, 3.872, 4.251], [4.351, 9.705, 3.3], [2.217, 1.276, 2.582], [8.98, 1.754, 6.879], [10.405, 6.38, 7.705], [2.14, 2.555, 0.066], [4.867, 2.067, 4.235]], "In": [[1.629, 1.432, 5.428], [4.867, 4.514, 6.304], [10.062, 2.413, 2.11], [9.749, 0.051, 4.129], [7.374, 6.461, 6.69], [5.166, 6.611, 3.564], [1.216, 0.918, 8.474], [4.292, 0.966, 7.184], [8.292, 6.277, 10.063], [6.574, 3.143, 9.188], [8.97, 10.706, 10.101], [10.312, 5.661, 2.206], [7.017, 0.501, 2.123], [5.214, 3.57, 1.331], [9.306, 9.325, 7.543], [1.679, 4.639, 8.691], [9.951, 7.727, 4.846]], "O": [[5.685, 10.205, 6.882], [2.573, 10.286, 3.066], [2.41, 4.392, 10.706], [9.358, 7.054, 0.81], [2.884, 7.446, 6.495], [7.911, 9.819, 0.879], [1.064, 1.64, 1.219], [8.067, 8.374, 5.92], [3.609, 5.059, 7.913], [3.788, 5.363, 4.739], [3.747, 8.009, 2.371], [8.385, 0.248, 5.876], [8.397, 2.485, 8.489], [9.237, 1.681, 0.249], [10.264, 9.133, 9.594], [4.353, 5.335, 2.013], [3.137, 10.627, 5.749], [6.235, 1.762, 0.598], [5.589, 0.366, 3.937], [4.924, 9.555, 9.851], [8.256, 3.278, 5.808], [1.384, 7.852, 4.352], [10.002, 0.506, 8.107], [3.692, 7.005, 10.462], [5.665, 7.438, 7.676], [7.884, 9.679, 3.546], [1.126, 6.736, 8.931], [5.299, 8.576, 4.474], [2.813, 1.067, 9.877], [9.366, 5.899, 6.027], [0.778, 2.766, 9.412], [9.159, 4.102, 3.46], [3.682, 2.028, 1.308], [1.972, 9.708, 8.21], [6.331, 7.101, 10.203], [6.059, 3.137, 3.256], [2.478, 2.054, 7.233], [6.348, 4.887, 7.818], [10.453, 4.073, 0.93], [10.398, 9.124, 2.837], [10.662, 2.457, 6.223], [6.486, 5.431, 4.928], [8.933, 6.825, 3.373], [1.952, 9.288, 0.552], [5.335, 1.476, 8.901], [0.497, 1.495, 3.655], [5.142, 4.296, 10.19], [10.134, 4.94, 8.888], [7.673, 9.83, 8.731], [5.092, 10.158, 1.53], [0.691, 5.124, 4.097], [0.944, 5.106, 6.701], [8.715, 7.143, 8.249], [3.068, 2.202, 3.979], [7.89, 4.289, 10.49], [5.185, 2.504, 5.987], [8.542, 1.444, 3.108], [1.383, 6.644, 1.687], [6.452, 7.541, 2.057], [0.408, 10.368, 5.636], [0.038, 8.042, 6.734]], "Sn": [[6.756, 9.818, 5.245], [1.326, 8.501, 9.696], [4.625, 0.672, 10.653], [2.055, 6.096, 5.297], [8.397, 8.293, 2.085], [1.601, 8.571, 2.383], [1.899, 9.111, 6.228], [10.146, 4.171, 5.347], [5.108, 8.216, 0.666], [4.979, 6.012, 9.076], [9.631, 3.339, 9.951]]}}, "run_times": ["melt and quench on the learned potential PET-MAD-S 1.6 (with VASP's single points, to correct its pressure), 6 runs (98 to 103 atoms): 3,311 to 7,468 s each on 16 vCPUs (AMD EPYC, Intel Xeon).", "r²SCAN+rVV10 relaxation in VASP, 6 runs (98 to 103 atoms): 1,920 to 6,652 s each on 16 vCPUs (AMD EPYC).", "r²SCAN response to a field in VASP, 4 runs (98 to 103 atoms): 2,714 to 6,445 s each on 16 vCPUs (AMD EPYC, Intel Xeon).", "r²SCAN+rVV10 force constants in VASP, 4 runs (98 to 103 atoms): 1,682 to 2,082 s each on 16 vCPUs (AMD EPYC, Intel Xeon).", "r²SCAN+rVV10 elastic constants in VASP, 6 runs (98 to 103 atoms): 2,589 to 3,831 s each on 16 vCPUs (AMD EPYC, Intel Xeon).", "HSE06 levels in VASP, 4 runs (98 to 103 atoms): 374 to 647 s each on 16 vCPUs (AMD EPYC).", "r²SCAN optical spectrum in VASP, 4 runs (98 to 103 atoms): 1,522 to 2,755 s each on 16 vCPUs (AMD EPYC, Intel Xeon)."]}